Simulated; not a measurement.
{"formula": "Y1.25Gd0.75O3", "space_group": "Ia-3", "property": "random alloy", "of": {"alloy": "(Y1-xGdx)2O3", "x": 0.375}, "method": {"name": "r²SCAN on a special quasirandom cell of 40 atoms, at 0 K and without the entropy of mixing; the gap is HSE06's without spin–orbit coupling, from that cell's highest filled level to its lowest empty one", "program": "The DFT code, and icet 4.0 for the arrangement"}, "notes": ["The gap is that of one small arrangement, whose outermost levels may lie on a few atoms, so it can differ in a larger cell.", "r²SCAN can choose the wrong magnetic order for an end member, or give one to a crystal that really has none.", "The distances are means over each shared site's 6 nearest atoms.", "Gd is spread evenly over 2 kinds of site, though real atoms may prefer one.", "The formation energy is relative to ferromagnetic hcp Gd, hcp Y (ferromagnetic in r²SCAN, unlike the real metal; the moments lower it by about 40 meV per atom) and O₂ molecules."], "structure": {"cell": {"a": 10.681}, "sites": [[{"Y": 0.625, "Gd": 0.375}, "8a", 0, 0, 0], [{"Y": 0.625, "Gd": 0.375}, "24d", 0.2822, 0, 0.25], ["O", "48e", 0.0985, 0.1406, 0.6295]], "relaxed_in": "r²SCAN", "starting_structure": "one between the relaxed Y2O3 and Gd2O3, both begun in the structure of Y2O3, which is a measured one from the Crystallography Open Database"}, "values": {"band_gap_eV": 5.4, "mixing_energy_meV_per_atom": 1.6, "interaction_parameter_eV_per_shared_site": 0.017, "formation_energy_eV_per_atom": -3.814, "net_spin_moment_μB_per_atom": null, "mean_sizes_of_spin_moments_in_atomic_spheres_μB": {"Gd": 6.85}, "density_g_per_cm3": 6.04, "volume_Å3_per_atom": 15.23, "volume_above_vegards_law_percent": 0.0, "mean_nearest_neighbour_distances_Å": {"Y–O": 2.29, "Gd–O": 2.32}}, "ground_state": {"method": "r²SCAN", "program": "dft", "energy_above_hull_meV_per_atom": 2}, "notes_on_the_results": {"notes": ["The cell's spins were started in the ferrimagnetic order that was found for Gd2O3. No other start was tried, so a lower state may exist, and a real alloy's spins may be disordered. The mixing energy is taken from each end member's own lowest state, which for Y2O3 has no moments.", "The cell's net moment of 0.35 μB per atom doesn't count as a value, since it depends on how this one arrangement shares the atoms between the two directions of spin.", "The structure is the supercell's average, in Y2O3's symmetry, and the atoms lie up to 0.05 Å from its sites. A learned potential took the relaxation's first steps, and DFT finished it.", "Another structure of this formula, one built by analogy in space group I2_12_12_1, lies 2 meV per atom above the crystal, which counts as a tie, and has nearly the same volume."], "on_the_method": {"known_error": "In our tests on crystals other than halides to which it gave 4 to 6 eV, HSE06 missed 14 measured band gaps by 0.4 eV on average, nearly always too narrow, and 28 edges of absorption by as much, either way."}}, "run_times": {"this_property": ["The learned potential PET-MAD, first guess at the structure, which DFT may not use (40 atoms): 13 s on 4 vCPUs (AMD EPYC).", "r²SCAN single point, 3 runs (40 atoms): from 15 s (4×4×4 k-mesh) to 1.8 min (16 k-points, spin-polarised, light settings) on 4 vCPUs, summing to 3.0 min.", "r²SCAN single point, 59 runs (spin-polarised): from 18 s to 3.5 min (both of those: 40 atoms, 3×3×3 k-mesh, light settings) on 16 vCPUs, summing to 93 min.", "r²SCAN relaxation, 3 runs (40 atoms, 3×3×3 k-mesh): from 12 s (4 steps) to 3.0 min (spin-polarised, 4 steps) on 16 vCPUs (AMD EPYC), summing to 5.2 min.", "r²SCAN single point with band energies, 2 runs (40 atoms, 3×3×3 k-mesh): 2 s (bands at 12 k-points) and 3 s (bands at 26 k-points) on one H100 GPU.", "r²SCAN single point with band energies, 5 runs (40 atoms, 4×4×4 k-mesh, spin-polarised): from 1.9 min (bands at 22 k-points) to 14 min (bands at 44 k-points) on 16 vCPUs, summing to 30 min.", "The learned potential PET-OMat, first guess at the structure, which DFT may not use (40 atoms): 9 s on 4 vCPUs (Intel Xeon).", "The learned potential PET-OMat, relaxations of the shaken end members, with the choice of their supercell (40 atoms): 22 s on 4 vCPUs (AMD EPYC).", "icet and the learned potential PET-OMat, search for a special quasirandom structure, and its relaxation to start DFT from (40 atoms): 53 s on 4 vCPUs (AMD EPYC).", "HSE06 single point with band energies (40 atoms, 2×2×2 k-mesh, bands at 1 k-point, spin-polarised): 6.4 min on 32 vCPUs (AMD EPYC).", "Together these used 38 vCPU-hours and 5 s of an H100.", "Its runs, timed or not, include those on its pure end members."]}}